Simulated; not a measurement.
{"step": "CH3C(O)2CHC(CH3)O* → acac* + O*", "abbreviations": {"acac": "acetylacetonate, C5H7O2"}, "face": "Ir(100)", "about": "Part of a network of reactions for the thermal atomic layer deposition of Ir on itself. The slab was cut from the crystal at rev-vdW-DF2's lattice (a = 3.859 Å), and is 7.7 Å thick, with its lowest 60% of atoms held. In rev-vdW-DF2 its surface energy is 22% above that of the lowest face that was tried, (111). In rev-vdW-DF2's tests of this slab with Cl, CO and an adatom, a finer k-mesh than the energies' moved an energy of adsorption by up to 0.009 eV (0.5%), a wider cell (where the site was the same) by 0.02 eV (0.9%), and more held layers by 0.06 eV (3.3%), where the percentages are of those energies' mean size. This face is as it was cut. A real clean Ir(100) takes on a denser, nearly hexagonal top layer, which many adsorbates undo, and which wasn't calculated.", "method": "Plane-wave PAW DFT in our DFT code. rev-vdW-DF2 made the structures and vibrations, from starts that learned potentials proposed, and r²SCAN+rVV10, optB88-vdW and RPBE are single points on those structures. optB88-vdW is close kin to rev-vdW-DF2, so their agreement shows little, and RPBE has no dispersion, so it binds large fragments too weakly. A star marks what is adsorbed. Each fragment is alone in its cell on a clean face, where a film that grows is crowded and rough. Energies are electronic, with no zero-point energy unless they say so. The slab is Ir80, with its lowest 48 atoms held, in a cell of 1.19 nm² by 25 Å, with a dipole correction. Its k-mesh is 2×2 shifted for structures and 3×3 shifted for energies, which are extrapolated from a Gaussian smearing of 0.2 eV. Each energy had a search for lower electronic states. rev-vdW-DF2's also tested for a magnet, and the other methods have spin only where it found one. Wavenumbers are with the slab held still, so by the reduced mass the stretch of a bond to one of its atoms is too low, by up to about half where that atom is much the lighter. Reactants and products are each at their lowest found, and apart, from runs that aren't among those timed here. Atoms count as bonded within 1.22 times the sum of their covalent radii plus 0.1 Å, and hollows of different stacking aren't told apart.", "search": "The learned potential PET-MAD began 18 scans and 40 guesses with the bonds half made, and refined the lowest, which it also tried at 24 other places. Another learned potential climbed from 32 copies of the lowest tops. DFT tried 3 of the lowest paths, and a lower one may exist. Moves between sites and conformers are taken to be faster than the step. One calculator jumped between all these structures, which is the likely cause of any warning on its trajectory's energy.", "known_errors": ["Against 15 barriers of small molecules on Ru, Rh, Ir and NiAl, derived from measurements (three are those of functionals that match molecular beams, one of them RPBE), the mean absolute error was 0.41 eV (46% of the mean size) in rev-vdW-DF2, 0.50 (55%) in r²SCAN+rVV10, 0.35 (39%) in optB88-vdW and 0.16 (18%) in RPBE. On average rev-vdW-DF2 put the 7 from the gas 0.56 eV (77%) too low, the 5 splittings on the surface 0.29 eV (31%) too low and the 3 recombinations 0.28 eV (22%) too high. In rev-vdW-DF2, 29 differences between them of over 0.2 eV (0.87 on average) were 58% off, and 86% had the right sign. So rev-vdW-DF2 missed our pass mark (0.2 eV and 25%, with differences under 50% off and 85% right in sign). RPBE met it. Trends between faces are barely tested. No measured case had a halogen, a precursor or a large ligand, or was on Mo or a silicide.", "A random 162 steps were searched again on PET-MAD alone, about three times as hard and from another seed. In rev-vdW-DF2 its top was over 0.1 eV lower (about 14% of a typical barrier) in 24, and that much higher in 11. Only 10 of the lower ones were converged saddles that lead to the products, and those were at most 0.5 eV lower.", "As a test of the program alone, VASP made r²SCAN+rVV10 single points on the same structures for 1099 steps of smaller fragments without spin. Its barriers differed from our DFT code's by a mean 0.004 eV (0.6% of their mean size), and by at most 0.03."], "outcome": "The top is a saddle that was converged on DFT's forces, with a negative curvature along its mode. DFT relaxations from its two sides gave the structures before and after it. Those could stop at 0.05 eV/Å, so either may be a shelf and no true minimum.", "top_above_the_reactants_eV": {"rev-vdW-DF2": 0.13, "r²SCAN+rVV10": 0.17, "optB88-vdW": 0.1, "RPBE": 0.1, "range": "0.07 eV, 56% of their mean size (0.07 eV without RPBE)"}, "reaction_energy_eV": {"rev-vdW-DF2": -0.33, "r²SCAN+rVV10": -0.3, "optB88-vdW": -0.34, "RPBE": -0.52, "range": "0.22 eV, 59% of their mean size (0.04 eV without RPBE)", "signs": "agree"}, "rates": {"about": "By transition-state theory, at kT/h over the highest in free energy of the top and the two sides, with no tunnelling, diffusion or count of equivalent paths. Where two fragments meet, a constant is per site, and is to be multiplied by both coverages. The adsorbate's atoms vibrate harmonically on a rigid slab, with imaginary modes and those under 50 cm⁻¹ raised to that, which understates the entropy of what is loosely bound.", "°C": [200, 300, 400], "forward": {"rev-vdW-DF2_zero_point_change_to_the_top_eV": -0.04, "rev-vdW-DF2_prefactor_over_the_top_at_300_°C_per_s": "1.9e+13", "log10_rate_constant_per_s": {"rev-vdW-DF2": [12.2, 12.5, 12.6], "r²SCAN+rVV10": [11.8, 12.1, 12.3], "optB88-vdW": [12.5, 12.7, 12.8], "RPBE": [12.5, 12.7, 12.8], "range": [0.7, 0.6, 0.5], "range_without_RPBE": [0.7, 0.6, 0.5]}}, "backward": {"rev-vdW-DF2_zero_point_change_to_the_top_eV": 0.01, "rev-vdW-DF2_prefactor_over_the_top_at_300_°C_per_s": "1.9e+12", "log10_rate_constant_per_s": {"rev-vdW-DF2": [7.3, 8.1, 8.7], "r²SCAN+rVV10": [7.1, 8.0, 8.6], "optB88-vdW": [7.4, 8.2, 8.8], "RPBE": [5.5, 6.7, 7.5], "range": [1.9, 1.5, 1.3], "range_without_RPBE": [0.3, 0.2, 0.2]}}}, "in_rev-vdW-DF2": {"apart": {"CH3C(O)2CHC(CH3)O*": "C to 1 Ir (×2); O to 2 Ir (×2); O to 1 Ir", "acac*": "C to 1 Ir (×2); O to 1 Ir (×2); C to 2 Ir", "O*": "O to 2 Ir"}, "along_the_path": {"before": {"eV_against_the_top_on_the_structures_mesh": -0.12, "parting_C9–O15_Å": 1.52, "bonded": "C to 1 Ir (×2); O to 2 Ir (×2); O to 1 Ir"}, "top": {"eV_against_the_top_on_the_structures_mesh": 0.0, "parting_C9–O15_Å": 1.93, "bonded": "C to 1 Ir (×2); O to 2 Ir (×2); O to 1 Ir"}, "after": {"eV_against_the_top_on_the_structures_mesh": -0.09, "parting_C9–O15_Å": 2.53, "bonded": "C to 1 Ir (×2); O to 2 Ir (×2); O to 1 Ir"}}, "at_the_top": {"bonds_to_the_slab_Å": {"C5–Ir(s)": [2.17], "O6–Ir(s)": [2.14, 2.14], "C7–Ir(s)": [2.11], "O14–Ir(s)": [2.03], "O15–Ir(s)": [1.97, 2.04]}, "own_bonds_Å": {"C1–C5": 1.52, "C5–O6": 1.42, "C5–C7": 1.52, "C7–C9": 1.52, "C9–C10": 1.51, "C9–O14": 1.3}, "bader_charge_e": -1.36, "bader_charges_e": {"C1": 0.03, "C5": 0.38, "O6": -0.93, "C7": -0.11, "C9": 0.84, "C10": 0.03, "O14": -1.05, "O15": -0.79}, "work_function_eV": {"clean": 5.81, "with_it": 4.94}, "d_band_centre_of_the_bonded_atoms_when_clean_eV": -2.02, "largest_move_of_a_slab_atom_Å": 0.21, "wavenumbers_cm-1": "202i 66 151 162 180 201 247 285 308 323 340 366 381 451 465 504 544 563 616 641 779 825 902 910 981 990 1021 1057 1116 1152 1200 1312 1340 1346 1413 1420 1430 1444 2893 2923 2966 3000 3027 3056 3083", "structure_Å": "C1 0.00 0.00 3.05; H2 0.52 0.33 3.97; H3 -0.75 0.76 2.78; H4 -0.52 -0.95 3.23; C5 1.01 -0.12 1.92; O6 1.42 1.20 1.59; C7 2.18 -1.09 2.00; H8 3.01 -0.69 2.61; C9 1.84 -2.49 2.49; C10 1.41 -2.71 3.92; H11 2.25 -3.20 4.45; H12 0.55 -3.40 3.95; H13 1.15 -1.79 4.44; O14 2.49 -3.52 2.04; O15 0.18 -2.58 1.51; Ir(s) 0.08 -1.03 0.18; Ir(s) 0.01 1.65 0.04; Ir(s) 2.87 1.58 0.06; Ir(s) 2.85 -1.13 0.00; Ir(s) 2.86 -3.86 0.07; Ir(s) 0.05 -3.93 0.07"}}, "run_times": ["a search for a fragment's poses with the learned potential PET-MAD (95 atoms): 919 s on 16 vCPUs (AMD EPYC).", "a search for a step's saddles with the learned potential PET-MAD (95 atoms): 1,445 s on 16 vCPUs (Intel Xeon).", "rev-vdW-DF2 search for a saddle and its ends in our DFT code, with the learned potential PET-MAD choosing the steps (95 atoms): 1,813 s on 16 vCPUs (Intel Xeon).", "rev-vdW-DF2 relaxation of a slab in our DFT code (80 atoms): 58 s on 16 vCPUs (Intel Xeon).", "rev-vdW-DF2 single point on a slab in our DFT code, with a search for lower electronic states, 3 runs (80 to 95 atoms): 29 to 691 s each on 16 vCPUs (AMD EPYC, Intel Xeon).", "r²SCAN+rVV10 single point on a slab in our DFT code, with a search for lower electronic states, 2 runs (80 to 95 atoms): 193 to 337 s each on 16 vCPUs (AMD EPYC).", "optB88-vdW single point on a slab in our DFT code, with a search for lower electronic states, 2 runs (80 to 95 atoms): 49 to 95 s each on 16 vCPUs (AMD EPYC).", "RPBE single point on a slab in our DFT code, with a search for lower electronic states, 2 runs (80 to 95 atoms): 56 to 175 s each on 16 vCPUs (AMD EPYC, Intel Xeon).", "searches for saddles and their ends with a learned potential, and not DFT (95 atoms): 13 s on one shared H100.", "rev-vdW-DF2 force constants of an adsorbate by finite differences in our DFT code, 3 runs (95 atoms): 767 to 2,292 s each on 16 vCPUs (AMD EPYC, Intel Xeon)."]}